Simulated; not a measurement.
{"formula": "Y2V4Fe3C3", "space_group": "C2/c", "property": "plasma frequency and Fermi velocity", "method": {"name": "r²SCAN", "program": "The DFT code and BoltzTraP2 26.3.1", "known_error": "In our tests on 28 metals, its plasma frequencies missed the measured ones by 13% in the median and were mostly too high, most of all in the magnets Fe and FeSn, at 1.7 and 2.6 times the measured."}, "notes": ["BoltzTraP2 interpolated the bands from 4104 irreducible k-points. The sums over the Fermi surface are at 300 K, without spin–orbit coupling. The plasma frequency is Drude's, unscreened. All electrons are taken to have one mean free path λ, which isn't calculated. Correlations that make electrons heavier are left out.", "These are the figures of the magnetic order that is given, and can change much with that order.", "The remaining notes are on the crystal's structure and ground state.", "r²SCAN puts the magnetic metals Cr, Fe and Co too low in energy beside many of their compounds, so one that has been made can seem unstable, most of all where that element is among its competing phases.", "r²SCAN can give a metal moments that are too large, or that the real one lacks, and can choose the wrong order."], "caution": "The crystal's structure or ground state is in some doubt; see the notes after the results.", "values": {"plasma_frequency_eV": 1.96, "rms_fermi_velocity_1e5_m_per_s": 1.82, "resistivity_times_mean_free_path_1e-16_ohm_m2": 26.5, "lowest_plasma_frequency_eV": 1.55, "highest_plasma_frequency_eV": 2.28, "resistivity_times_mean_free_path_along_best_axis_1e-16_ohm_m2": 21.0, "resistivity_times_mean_free_path_along_worst_axis_1e-16_ohm_m2": 36.0, "spin_polarisation_of_current_percent": 28}, "structure": {"cell": {"a": 9.124, "b": 5.281, "c": 13.541, "beta": 103.24}, "sites": [["Y", "8f", 0.039, 0.0812, 0.8758], ["V", "8f", 0.1097, 0.4063, 0.0787], ["V", "8f", 0.2287, 0.4214, 0.4213], ["Fe", "4e", 0, 0.4192, 0.25], ["Fe", "8f", 0.249, 0.1628, 0.25], ["C", "4c", 0.25, 0.25, 0], ["C", "8f", 0.0894, 0.2683, 0.4999]], "relaxed_in": "r²SCAN", "starting_structure": "a calculated one from the Open Quantum Materials Database"}, "ground_state": {"method": "r²SCAN", "program": "dft", "energy_above_hull_meV_per_atom": 53, "magnetic_order": "ferrimagnetic", "kind_of_order_is_decided_in_this_method": false}, "notes_on_the_results": {"notes": ["The plasma frequency is 2.28 eV at 2° from a, 1.99 along b and 1.55 at 2° from the normal to the ab plane, with a root mean square of 1.96.", "The resistivity times λ is 21.0 × 10⁻¹⁶ Ω m² at 2° from a, 26.3 along b and 36.0 at 2° from the normal to the ab plane, with a harmonic mean of 26.5.", "The mean plasma frequency is 1.57 eV for the majority spin and 1.18 eV for the minority spin, which add in squares. In these sums the two spins have 0.42 and 0.17 states per eV and atom, with root-mean-square velocities of 1.73 and 2.04 × 10⁵ m/s. With one relaxation time, the current's spin polarisation is 28%, in favour of the majority spin.", "The remaining notes are on the crystal's structure and ground state.", "The magnetic order is undecided, since the lowest states are too close to rank with confidence."]}, "run_times": {"this_property": ["r²SCAN single point with band energies, 30 runs (24 atoms, 300 k-points, spin-polarised): from 61 s (bands at 160 k-points) to 3.8 min (bands at 316 k-points) on 16 vCPUs, summing to 68 min.", "BoltzTraP2, band interpolation and Boltzmann transport, 4 runs (24 atoms): from 3 s (23 bands, 70 irreducible k-points) to 11 s (24 bands, 1,469 irreducible k-points) on 4 vCPUs (AMD EPYC), summing to 23 s.", "BoltzTraP2, band interpolation and Boltzmann transport (24 atoms, 24 bands, 4,104 irreducible k-points): 52 s on 32 vCPUs (AMD EPYC).", "Together these used 19 vCPU-hours."]}}